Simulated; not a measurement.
{"formula": "Mg2Si", "space_group": "Fm-3m", "property": "the elastic constants, and the bulk, shear and Young's moduli", "method": {"name": "small strains, starting from the crystal as relaxed in OFR2", "program": "VASP 6.6.1", "run_in": "OFR2", "as_run": ["VASP strained the relaxed crystal, in OFR2."], "in_general": "The cell is strained slightly along each independent direction, its atoms are relaxed, and the elastic constants are read from the stresses, in the ground state's own method and magnetic order. The moduli are Hill's means for a dense polycrystal at 0 K. They say how a perfect crystal gives at first, and nothing of when it yields or breaks. Our DFT code, VASP or ABINIT gives the forces and stresses, and our own scripts fit the constants to them. Outside our DFT code they also relax the atoms, and they correct VASP's stress for its cutoff."}, "notes": ["VASP strained the relaxed crystal, in OFR2."], "structure": {"cell": {"a": 6.301}, "sites": [["Mg", "8c", 0.25, 0.25, 0.25], ["Si", "4a", 0, 0, 0]], "relaxed_in": "OFR2", "starting_structure": "a measured one from the Crystallography Open Database"}, "values": {"bulk_modulus_in_GPa": 59, "shear_modulus_in_GPa": 50, "Young's_modulus_in_GPa": 117}, "notes_on_the_results": {"notes": ["Elastic constants in GPa (atoms relaxed under strains of about 1%): C₁₁ = 127, C₁₂ = 25.8, C₄₄ = 49.2.", "A polycrystal, by Hill's mean: bulk modulus 59.4 GPa, shear modulus 49.7 GPa, Young's modulus 117 GPa, Poisson's ratio 0.17."]}, "run_times": {"this_calculation": ["The learned potential PET-OMat, finite-difference Hessian to precondition DFT's relaxation, 2 runs (3 atoms): 8 to 9 s each on 4 vCPUs (AMD EPYC).", "VASP, OFR2 relaxation in a fixed cell for the elastic constants, 2 runs (3 atoms, 17×17×17 k-mesh, 2 steps): 10 min each on 16 vCPUs.", "Together these used 5.6 vCPU-hours."]}}